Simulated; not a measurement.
{"formula": "CuF2", "space_group": "P2_1/c", "property": "relaxed structure and ground state", "method": {"name": "r²SCAN", "program": "VASP 6.6.1", "in_general": "The crystal is relaxed with density functional theory in VASP, a plane-wave PAW code, using r²SCAN, a meta-GGA functional, with spin. DFT starts from a learned potential's guess (PET-MAD or PET-OMat) where that lies near the starting structure, and from the starting structure too where the guess goes far. A few collinear magnetic orders are tried wherever a moment survives, and the relaxation keeps the starting symmetry unless such an order lowers it. All this is at 0 K, for perfectly ordered crystals, without zero-point energy, spin–orbit coupling, a Hubbard U or long-range dispersion forces. VASP gives the energies, forces and stresses, and our own optimiser moves the atoms and the cell, with the stress corrected for the finite cutoff."}, "values": {"volume_Å3_per_atom": 11.48, "density_g_per_cm3": 4.9, "formation_energy_eV_per_atom": -1.84, "cohesive_energy_eV_per_atom": 3.69, "band_gap_eV": 1.36, "least_direct_gap_eV": 1.55, "magnetic_order": "antiferromagnetic", "net_spin_moment_μB_per_formula_unit": 0.0, "largest_atomic_spin_moment_μB": 0.74}, "structure": {"cell": {"a": 3.326, "b": 4.534, "c": 5.303, "beta": 120.56}, "sites": [["Cu", "2a", 0, 0, 0], ["F", "4e", 0.2483, 0.199, 0.7899]], "relaxed_in": "r²SCAN", "starting_structure": "a measured one from the Crystallography Open Database", "before_relaxation": {"space_group": "P2_1/c", "cell": {"a": 3.309, "b": 4.569, "c": 5.362, "beta": 121.11}, "sites": [["Cu", "2a", 0, 0, 0], ["F", "4e", 0.2558, 0.2032, 0.7951]]}}, "measured": ["Measured at an unlisted temperature: a = 3.309 Å, b = 4.569 Å, c = 5.362 Å and β = 121.11° (Fischer et al., Journal of Physics and Chemistry of Solids 35, 1683, 1974; COD 1533167). The relaxed volume is 0.8% smaller. In the measured cell, the relaxed fractional coordinates put every atom within 0.04 Å of its measured place."], "notes_on_the_results": {"notes": ["Relaxed CuF₂: space group P2_1/c, 6 atoms in the primitive cell, 11.48 Å³ per atom, 4.90 g/cm³", "Neighbours: Cu has 6 F (2 at 1.90, 2 at 1.92 and 2 at 2.34 Å) [CuF₆ octahedron, uneven bonds, angles 78 to 102°]. F has 3 Cu (1 at 1.90, 1 at 1.92 and 1 at 2.34 Å, the nearest two 132° apart). The shortest Cu–Cu distance is 3.33 Å.", "The strongest bonds, judged by their lengths, form a three-dimensional network, which would be layers without the Cu–F bonds of 2.34 Å or more.", "Formation energy: −1.840 eV per atom, from fcc Cu (space group Fm-3m) and F₂ molecules.", "Cohesive energy: 3.69 eV per atom, from free atoms. The elements' own are Cu 3.89, F 0.84.", "Magnetism: antiferromagnetic, with no net moment. Spins are opposed in all of the Cu–Cu pairs at 3.33 Å and in all at 3.49 Å. The spins form alternating (1 0 −2) layers, 2.5 Å apart. The moments within atomic spheres, whose radii are about 0.4 of each atom's shortest bond and so grow with it, are Cu ±0.74 μB.", "This is the lowest state found from 11 collinear starts. On the structure relaxed from parallel spins, rougher runs with fewer k-points give the states these energies in meV per Cu, by the share of Cu–Cu pairs that are opposed: this order (all at 3.33 Å, all at 3.48 Å and none at 4.50 Å), −23; none at 3.33 Å, all at 3.48 Å and none at 4.50 Å, −18.4; none at 3.33 Å, half at 3.48 Å and all at 4.50 Å, −13.9; none at 3.33 Å, half at 3.48 Å and none at 4.50 Å, −11.9; parallel, 0. With each relaxed and with the full k-points, this state lies 26 meV per Cu below parallel spins. The list leaves out further states, from −8.0 up.", "Band gap (r²SCAN): 1.36 eV, indirect. The least direct gap is 1.55 eV. That is in the zone of the magnetic cell, which is twice as large as the crystal's primitive cell and folds its bands."]}, "run_times": {"this_calculation": ["VASP, r²SCAN single point, 17 runs: from 27 s (6 atoms, 126 k-points, light settings) to 2.5 min (12 atoms, 72 k-points, spin-polarised, light settings) on 4 vCPUs (AMD EPYC), summing to 24 min.", "VASP, r²SCAN single point, 2 runs (spin-polarised): 76 s (6 atoms, 320 k-points) and 2.9 min (12 atoms, 150 k-points) on 16 vCPUs (AMD EPYC).", "The learned potential PET-OMat, finite-difference Hessian to precondition DFT's relaxation, 2 runs: 8 s (12 atoms) and 13 s (6 atoms) on 4 vCPUs (AMD EPYC).", "VASP, r²SCAN relaxation, 2 runs (spin-polarised): 3.6 min (12 atoms, 36 k-points, 3 steps) and 4.5 min (6 atoms, 126 k-points, 4 steps) on 16 vCPUs (AMD EPYC).", "VASP, r²SCAN single point with band energies (12 atoms, 150 k-points, bands at 168 k-points, spin-polarised): 8.8 min on 16 vCPUs (AMD EPYC).", "Together these used 7.3 vCPU-hours."]}}